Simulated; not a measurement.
{"formula": "La2N2Se", "space_group": "C2/c", "property": "surface energy and band edges", "of": {"face": "(0 0 1)", "termination": "N, with La at 0.78 Å beneath it as cut"}, "method": {"name": "r²SCAN on a slab, with HSE06 for the band edges that are marked so", "program": "dft", "known_error": "In our tests on ten faces, ionisation energies were on average 0.4 eV off in HSE06 and 0.8 in r²SCAN, and up to 1.1 and 1.7 too low (MgO), and seven faces' affinities 0.3 and 0.4 eV off on average, and up to 0.9 and 1.2; the surface energy is untested."}, "notes": ["The band edges given are the crystal's own.", "Broken N–N bonds may be left dangling, and a face that rebonds can have a far lower energy and other band edges.", "The surface stress is rough: in our test on one face of a metal, it went from 0.8 to 1.9 N/m with the mesh and the thickness.", "The cut breaks 13.2 La–N (2.68 to 2.82 Å), 6.6 La–Se (3.09 Å) and 3.3 N–N (1.38 Å) bonds per nm², for the two new faces together.", "The slab is bare and stoichiometric. A learned potential (PET-OMat) chose its cut and starting positions, from which r²SCAN relaxed it, with its middle held. A reconstruction may have been missed."], "caution": "Some of these results are doubtful; see the notes after them.", "structure": {"cell": {"a": 14.236, "b": 4.257, "c": 6.76, "beta": 100.94}, "sites": [["La", "8f", 0.1474, 0.2162, 0.148], ["N", "8f", 0.2226, 0.3677, 0.5305], ["Se", "4e", 0, 0.7237, 0.25]], "relaxed_in": "r²SCAN", "starting_structure": "a calculated one from the Alexandria database", "slab": {"atoms": 30, "thickness_A": 19.9, "surface_cell": {"a": 4.26, "b": 7.43, "gamma": 73.4}}}, "values": {"surface_energy_J_per_m2": 0.95, "ionisation_energy_eV": 3.79, "electron_affinity_eV": 2.93, "ionisation_energy_hse06_eV": 4.11, "electron_affinity_hse06_eV": 2.83, "work_function_eV": 3.96, "gap_at_face_eV": 0.0, "tensile_surface_stress_averaged_over_directions_N_per_m": 0.5, "outer_atoms_move_out_from_slab_middle_A": {"N": -0.52}}, "ground_state": {"method": "r²SCAN", "program": "dft", "energy_above_hull_meV_per_atom": 0, "magnetic_order": "none"}, "notes_on_the_results": {"notes": ["The face has states of its own at the Fermi level. Moments or a larger reconstruction could open a gap and lower the energy.", "In the slab's middle the Fermi level lies 0.2 eV under the crystal's gap. In a thick crystal, charge would pass between the face and the inside and bend the bands, so the ionisation energy and the affinity may be too low by about as much.", "HSE06 was run on a mesh that is coarse for a slab with no gap, so its band edges are less sure.", "Another cut of this face gives 1.12 J/m².", "The remaining notes are on the crystal's structure and ground state.", "At its size, the gap in r²SCAN is typically 20 to 40% too narrow, by our tests, and can be under half the real one."]}, "run_times": {"this_property": ["The learned potential PET-OMat, first guess at the structure, which DFT may not use (10 atoms): 11 s on 4 vCPUs (AMD EPYC).", "The learned potential PET-OMat, screening and relaxations of candidate slabs, 3 runs (at most 128 atoms): from 73 s (1 face) to 11 min (15 faces) on 16 vCPUs (AMD EPYC), summing to 13 min.", "r²SCAN relaxation in a fixed cell, 9 runs (cell with vacuum): from 21 s (20 atoms, 18 k-points, 7 steps) to 81 s (60 atoms, 12 k-points, 7 steps) on 16 vCPUs (AMD EPYC), summing to 7.1 min.", "r²SCAN single point, 12 runs: from 15 s (20 atoms, 84 k-points) to 63 s (30 atoms, 104 k-points, cell with vacuum) on 16 vCPUs (AMD EPYC), summing to 6.9 min.", "r²SCAN single point, 4 runs: from 29 s (10 atoms, 192 k-points) to 39 s (40 atoms, 4 k-points, cell with vacuum) on 4 vCPUs (AMD EPYC), summing to 2.1 min.", "r²SCAN single point with band energies, 3 runs (60 atoms, cell with vacuum): from 95 s (16 k-points, bands at 17 k-points) to 1.8 min (14 k-points, bands at 21 k-points) on 16 vCPUs (AMD EPYC), summing to 5.2 min.", "r²SCAN single point with band energies, 2 runs (10 atoms, bands at 1 k-point): 12 s (80 k-points) and 14 s (135 k-points) on 4 vCPUs (AMD EPYC).", "HSE06 single point with band energies (10 atoms, 80 k-points, bands at 3 k-points): 26 s on 16 vCPUs (AMD EPYC).", "HSE06 single point, 4 runs (cell with vacuum): from 50 s (20 atoms, 15 k-points) to 3.6 min (40 atoms, 8 k-points) on 16 vCPUs (AMD EPYC), summing to 7.3 min.", "Together these used 11 vCPU-hours.", "These runs were for 4 cuts of its faces together."]}}